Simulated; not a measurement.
{"material": "amorphous Hf₅₆Al₃₅Si₉ oxynitride with 30% N", "nominal_atomic_percent": {"Al": 13.53, "Hf": 21.65, "N": 18.4, "O": 42.94, "Si": 3.48}, "how_its_cells_were_made": "The learned potential PET-MAD-S 1.6 cooled 6 melts of about 100 atoms (starting temperature 4000 to 4400 K) at 88 to 260 K/ps, with its pressure corrected to DFT's, to 45% of their starting temperature, and then to 300 K in a few ps. VASP, in r²SCAN+rVV10 without spin, then relaxed each glass's atoms and volume at 0 K. Springs kept the hot anions from pairing. So fast a quench leaves more disorder than a real glass has, and the composition may really crystallise or unmix.", "cell": "Number 4 of 6. One cell's values scatter about the glass's.", "atoms_in_the_cell": {"Al": 13, "Hf": 22, "N": 19, "O": 43, "Si": 4}, "structure": {"method": "A learned potential's quench, last relaxed in r²SCAN+rVV10 by our DFT code.", "cubic_cell_side_angstrom": 10.606, "positions_angstrom": {"Al": [[4.65, 2.2, 4.57], [6.18, 4.41, 6.62], [8.79, 3.49, 8.42], [6.08, 8.73, 3.95], [3.43, 6.85, 4.19], [9.77, 4.2, 5.68], [1.84, 0.5, 5.54], [3.96, 2.84, 7.53], [6.78, 1.04, 3.06], [2.47, 8.19, 0.62], [2.16, 5.32, 6.43], [1.85, 3.3, 4.42], [10.11, 8.4, 9.79]], "Hf": [[5.22, 7.13, 6.63], [9.92, 5.79, 0.49], [7.55, 5.81, 3.73], [0.16, 5.8, 3.52], [3.34, 1.17, 9.8], [1.39, 3.11, 1.06], [3.75, 0.07, 2.56], [0.98, 10.6, 0.79], [8.47, 8.67, 1.8], [0.61, 8.97, 3.77], [1.08, 2.41, 7.8], [8.64, 1.02, 0.13], [4.24, 4.97, 9.72], [8.95, 7.46, 6.57], [4.5, 8.8, 9.5], [7.28, 6.4, 9.28], [9.56, 10.6, 7.87], [7.48, 3.95, 1.13], [1.79, 8.57, 7.53], [5.36, 7.12, 1.3], [9.86, 1.56, 3.19], [4.51, 4.12, 2.3]], "N": [[1.27, 6.57, 7.43], [9.15, 5.91, 5.12], [10.38, 1.73, 1.08], [7.69, 3.36, 6.87], [8.78, 7.48, 0.07], [2.48, 9.68, 9.86], [8.46, 4.56, 9.99], [5.51, 5.43, 8.07], [6.86, 7.56, 2.74], [6.1, 7.77, 10.16], [8.3, 0.03, 3.55], [10.2, 8.64, 7.96], [8.39, 0.57, 6.29], [1.05, 4.77, 5.04], [3.92, 8.28, 7.67], [10.37, 4.04, 7.44], [8.81, 5.13, 2.17], [2.74, 1.23, 1.2], [5.73, 5.09, 0.52]], "O": [[4.65, 8.04, 4.67], [9.64, 1.91, 8.76], [3.09, 1.34, 7.74], [5.11, 1.96, 2.69], [3.45, 0.77, 4.5], [3.54, 3.52, 3.95], [5.67, 10.2, 3.11], [1.72, 2.26, 5.79], [1.72, 7.19, 3.81], [0.79, 7.75, 0.26], [0.64, 5.08, 9.71], [4.17, 8.81, 1.29], [0.83, 5.04, 1.76], [1.11, 2.69, 3.0], [6.32, 5.69, 5.4], [4.09, 6.06, 2.75], [0.61, 0.38, 4.21], [3.23, 4.02, 0.75], [7.05, 2.14, 9.96], [4.88, 3.23, 6.12], [3.59, 6.04, 5.74], [6.41, 4.3, 2.99], [5.18, 0.18, 9.62], [3.51, 6.88, 10.45], [10.09, 10.2, 10.03], [9.68, 9.01, 5.32], [4.45, 2.94, 9.24], [10.23, 9.82, 2.07], [7.19, 8.84, 5.33], [1.88, 9.26, 5.63], [9.42, 2.97, 4.48], [7.88, 2.08, 1.95], [7.61, 10.21, 0.96], [9.27, 6.22, 8.18], [0.79, 0.45, 7.18], [7.76, 10.58, 8.96], [2.63, 4.04, 7.62], [6.41, 1.71, 4.84], [6.07, 1.32, 7.45], [1.6, 2.25, 9.72], [7.16, 7.47, 7.5], [9.88, 7.59, 3.02], [2.06, 9.4, 2.25]], "Si": [[7.22, 1.8, 6.31], [8.37, 10.01, 5.07], [0.18, 5.52, 8.21], [6.48, 0.95, 8.98]]}}, "density": {"method": "The volume that VASP's r²SCAN+rVV10 gave after the learned potential's quench.", "known_error": "It was 4% from the measured density (root mean square) in 45 oxide glasses and dense films.", "g_per_cm3": 7.44}, "thermal_conductivity": {"method": "Calculated by the harmonic theory of Allen and Feldman, in r²SCAN+rVV10 without spin, by our plane-wave PAW DFT code. That relaxed the cell's atoms again at its volume, to 0.003 eV/Å, and found its force constants by perturbation theory, at 500 eV and Γ. They were interpolated to 4×4×4 wavevectors, with the long-ranged forces of the Born charges. A mode's diffusivity sums its couplings to the others by the heat flux, and we gave that sum's delta function a Gaussian's standard deviation of 1.3 meV, which is four spacings of the lower half of the modes. The modes have Bose–Einstein statistics, and the structure is frozen at every temperature. Anharmonicity, the long free paths of sound waves, any electrons' heat and a film's interfaces are left out.", "known_error": "It usually reads low, and it failed its check on films. For about 55 bulk oxide glasses at room temperature, it gave a median 0.8 of the measured value, and 0.65 to 1.1 for eight in ten. About a quarter of those were measured as diffusivities, which we multiplied by our own heat capacities. For 19 oxide and nitride films the median was 0.8 too, but that range was 0.5 to 1.6, and it predicted the changes between one laboratory's films no better than assuming none. In–Zn and In–Ga–Zn oxides read 0.45 to 0.75, and no oxide of Hf or Zr could be checked. Other temperatures are nearly unchecked, and the cold values can be much lower still, as Si₃N₄'s was at 100 K.", "at_300_k_w_per_m_k": 0.786, "along_x_y_and_z_at_300_k_w_per_m_k": [0.805, 0.764, 0.789], "by_temperature_w_per_m_k": {"100 K": 0.351, "150 K": 0.5, "200 K": 0.622, "250 K": 0.716, "300 K": 0.786, "400 K": 0.877, "500 K": 0.93, "600 K": 0.962}}, "dielectric_response": {"method": "Perturbation theory in r²SCAN+rVV10 by our DFT code, on a shifted 2×2×2 mesh, with the ions' part from the harmonic modes at Γ. One soft mode can dominate that part in a cell.", "known_error": "These weren't themselves checked against measurements. In 356 oxide cells both constants were a median 2% above those of a method in VASP, whose static constant erred by about 25% against measured oxides. That one was 1.6 to 1.8 times too high for five of nine films with much La or Zr, and only 0.4 to 0.6 of the four highest measured constants, those of Nb₂O₅, SrTa₂O₆, LaLuO₃ and a bismuth borate.", "electronic_dielectric_constant": 4.55, "static_dielectric_constant": 17.8, "mean_born_charges_e": {"Al": 2.97, "Hf": 4.7, "N": -2.87, "O": -2.36, "Si": 3.45}}, "notes_on_the_results": {"remarks": ["1 of the 6 melts showed Bragg peaks at first, and ended amorphous only when cooled again, faster."]}, "run_times": ["r²SCAN+rVV10 relaxation, perturbation theory with a field and Allen–Feldman sums in our DFT code (101 atoms): 669 s on 16 vCPUs (AMD EPYC)."]}